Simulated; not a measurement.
{"material": "amorphous Ga₁O₁.₀₉N₀.₂₇ on GaN", "family": "amorphous insulators on GaN and silicon carbide", "design": {"channel": "GaN", "host": "Ga", "guest": null, "share": 0.3, "nitrogen": 0.2}, "what": "one periodic stack of amorphous Ga₁O₁.₀₉N₀.₂₇ and GaN(0001), with two interfaces", "formula": "Ga177H18N137O69", "method": "Quenched from the melt with the learned potential PET-MAD, and partly relaxed in r²SCAN with the channel's inner planes held. The barriers use this stack's line-up, HSE06 edges for the channel, and dielectric-dependent PBE0 edges for the vibrating glass. The channel is two mirrored halves, whose backs are capped with hydrogen and face each other across a gap.", "check_against_measurements": {"summary": "Barriers for holes were compared with 18 photoemission values from three groups, mostly of simple oxides on GaN. A change of insulator within one group's values was 0.63 eV off, against 1.03 eV for predicting no change, but among the metal oxides alone it was hardly better than predicting no change. Barriers for electrons failed the same check (1.6 eV off, no better than no change), and oxynitrides, the interface's own dipole and the other properties are unchecked.", "properties": {"barrier for holes": {"bar": "missed, with an error in a change of 0.63 eV, where 0.5 was allowed and predicting no change gives 1.03", "least_change_taken_as_resolved": "0.65 eV"}}, "failed": {"barrier for electrons": "an error in a change of 1.63 eV, against a bar of 0.50 and 1.60 for predicting no change"}}, "known_limit": "Against 12 measured cases on GaN and SiC, ten of this method's conduction edges were within about 0.8 eV, as often high as low. MgO's was about 3 eV too low, and that of an oxide of Al and Ti 1.5 eV too high. So a change in the barrier for electrons between insulators was no better than predicting none.", "caveats": ["By our own rule, a cell is partly crystallised if its cations' strongest Bragg peak is over half a perfect crystal's. Glassy ones have 0.15 to 0.4 of it, and some lie between.", "The hybrid's gaps of these glasses can miss those of real films by about 2 eV either way. Silica's is 9.9 eV against a measured 8.9 (Afanas'ev and Stesmans, 2000), and MgO's barriers on GaN are 2.3 eV for holes and 0.1 for electrons, against a measured 1.2 and 2.8 (Supardan and colleagues, 2019)."], "against_photoemission": "This very pair wasn't compared. In the check's Ga₂O₃ on GaN, the insulator's conduction edge over the channel's valence edge is 0.38 eV below one group's measured value, and the barrier for holes is within 0.1 eV of one group's measured value. Nitrogen moves the valence edge, and this design may miss by another amount.", "quench_ps": 14.1, "partly_crystallised": false, "strongest_bragg_peak_of_the_cations": 0.258, "barriers_ev": {"electrons": 0.552, "holes": -0.075}, "r2scan_gap_at_one_k_point_ev": 1.486, "largest_force_left_ev_angstrom": 0.079, "structure_from_learned_potential": {"lattice_angstrom": [[9.567, 5.524, 0.0], [-9.567, 5.524, 0.0], [0.0, 0.0, 48.639]], "sites_fractional": [["Ga", 0.0019, 0.5003, 0.5766], ["Ga", 0.1687, 0.8327, 0.5749], ["Ga", 0.0009, 0.9952, 0.5766], ["Ga", 0.1673, 0.335, 0.5773], ["Ga", 0.3364, 0.6659, 0.5762], ["Ga", 0.3369, 0.1689, 0.5811], ["Ga", 0.4993, 0.4971, 0.5772], ["Ga", 0.6701, 0.8272, 0.5764], ["Ga", 0.5001, 0.9959, 0.5745], ["Ga", 0.6686, 0.3264, 0.5763], ["Ga", 0.8362, 0.6633, 0.5758], ["Ga", 0.8349, 0.1649, 0.5752], ["N", 0.169, 0.6652, 0.5633], ["N", 0.3345, 0.0031, 0.5639], ["N", 0.1691, 0.1666, 0.5656], ["N", 0.3337, 0.4979, 0.5635], ["N", 0.5039, 0.8298, 0.5633], ["N", 0.5015, 0.3303, 0.565], ["N", 0.6677, 0.6602, 0.5633], ["N", 0.8353, 0.9972, 0.5636], ["N", 0.6676, 0.1619, 0.5625], ["N", 0.8336, 0.4952, 0.5634], ["N", 0.001, 0.8309, 0.5627], ["N", 0.0014, 0.3335, 0.5636], ["Ga", 0.1671, 0.6664, 0.5232], ["Ga", 0.3334, 0.0015, 0.5237], ["Ga", 0.1679, 0.1668, 0.5245], ["Ga", 0.3334, 0.4996, 0.5235], ["Ga", 0.5007, 0.8326, 0.5232], ["Ga", 0.4997, 0.3324, 0.5243], ["Ga", 0.6664, 0.6654, 0.5234], ["Ga", 0.8337, 0.9995, 0.5234], ["Ga", 0.6669, 0.1663, 0.5228], ["Ga", 0.8333, 0.4992, 0.5234], ["Ga", 0.9997, 0.833, 0.523], ["Ga", 0.0007, 0.3338, 0.5234], ["N", 0.0, 0.5, 0.5103], ["N", 0.1667, 0.8333, 0.5103], ["N", 0.0, 0.0, 0.5103], ["N", 0.1667, 0.3333, 0.5103], ["N", 0.3333, 0.6667, 0.5103], ["N", 0.3333, 0.1667, 0.5103], ["N", 0.5, 0.5, 0.5103], ["N", 0.6667, 0.8333, 0.5103], ["N", 0.5, 0.0, 0.5103], ["N", 0.6667, 0.3333, 0.5103], ["N", 0.8333, 0.6667, 0.5103], ["N", 0.8333, 0.1667, 0.5103], ["Ga", 0.0, 0.5, 0.4701], ["Ga", 0.1667, 0.8333, 0.4701], ["Ga", 0.0, 0.0, 0.4701], ["Ga", 0.1667, 0.3333, 0.4701], ["Ga", 0.3333, 0.6667, 0.4701], ["Ga", 0.3333, 0.1667, 0.4701], ["Ga", 0.5, 0.5, 0.4701], ["Ga", 0.6667, 0.8333, 0.4701], ["Ga", 0.5, 0.0, 0.4701], ["Ga", 0.6667, 0.3333, 0.4701], ["Ga", 0.8333, 0.6667, 0.4701], ["Ga", 0.8333, 0.1667, 0.4701], ["N", 0.1667, 0.6667, 0.4569], ["N", 0.3333, 1.0, 0.4569], ["N", 0.1667, 0.1667, 0.4569], ["N", 0.3333, 0.5, 0.4569], ["N", 0.5, 0.8333, 0.4569], ["N", 0.5, 0.3333, 0.4569], ["N", 0.6667, 0.6667, 0.4569], ["N", 0.8333, 1.0, 0.4569], ["N", 0.6667, 0.1667, 0.4569], ["N", 0.8333, 0.5, 0.4569], ["N", 0.0, 0.8333, 0.4569], ["N", 1.0, 0.3333, 0.4569], ["Ga", 0.1667, 0.6667, 0.4167], ["Ga", 0.3333, 1.0, 0.4167], ["Ga", 0.1667, 0.1667, 0.4167], ["Ga", 0.3333, 0.5, 0.4167], ["Ga", 0.5, 0.8333, 0.4167], ["Ga", 0.5, 0.3333, 0.4167], ["Ga", 0.6667, 0.6667, 0.4167], ["Ga", 0.8333, 1.0, 0.4167], ["Ga", 0.6667, 0.1667, 0.4167], ["Ga", 0.8333, 0.5, 0.4167], ["Ga", 0.0, 0.8333, 0.4167], ["Ga", 1.0, 0.3333, 0.4167], ["N", 0.0, 0.5, 0.4035], ["N", 0.1667, 0.8333, 0.4035], ["N", 0.0, 0.0, 0.4035], ["N", 0.1667, 0.3333, 0.4035], ["N", 0.3333, 0.6667, 0.4035], ["N", 0.3333, 0.1667, 0.4035], ["N", 0.5, 0.5, 0.4035], ["N", 0.6667, 0.8333, 0.4035], ["N", 0.5, 0.0, 0.4035], ["N", 0.6667, 0.3333, 0.4035], ["N", 0.8333, 0.6667, 0.4035], ["N", 0.8333, 0.1667, 0.4035], ["Ga", 0.0, 0.5, 0.3633], ["Ga", 0.1667, 0.8333, 0.3633], ["Ga", 0.0, 0.0, 0.3633], ["Ga", 0.1667, 0.3333, 0.3633], ["Ga", 0.3333, 0.6667, 0.3633], ["Ga", 0.3333, 0.1667, 0.3633], ["Ga", 0.5, 0.5, 0.3633], ["Ga", 0.6667, 0.8333, 0.3633], ["Ga", 0.5, 0.0, 0.3633], ["Ga", 0.6667, 0.3333, 0.3633], ["Ga", 0.8333, 0.6667, 0.3633], ["Ga", 0.8333, 0.1667, 0.3633], ["N", 0.1667, 0.6667, 0.3501], ["N", 0.3333, 1.0, 0.3501], ["N", 0.1667, 0.1667, 0.3501], ["N", 0.3333, 0.5, 0.3501], ["N", 0.5, 0.8333, 0.3501], ["N", 0.5, 0.3333, 0.3501], ["N", 0.6667, 0.6667, 0.3501], ["N", 0.8333, 1.0, 0.3501], ["N", 0.6667, 0.1667, 0.3501], ["N", 0.8333, 0.5, 0.3501], ["N", 0.0, 0.8333, 0.3501], ["N", 1.0, 0.3333, 0.3501], ["H", 0.3333, 1.0, 0.3291], ["H", 0.1667, 0.1667, 0.3291], ["H", 0.3333, 0.5, 0.3291], ["H", 0.5, 0.8333, 0.3291], ["H", 0.6667, 0.6667, 0.3291], ["H", 0.6667, 0.1667, 0.3291], ["H", 0.8333, 0.5, 0.3291], ["H", 0.0, 0.8333, 0.3291], ["H", 1.0, 0.3333, 0.3291], ["Ga", 0.9982, 0.4988, 0.9999], ["Ga", 0.169, 0.8322, 0.0022], ["Ga", 0.0032, 0.0045, 0.0018], ["Ga", 0.1695, 0.3391, 0.0008], ["Ga", 0.3364, 0.6689, 0.9981], ["Ga", 0.3317, 0.1654, 0.9997], ["Ga", 0.4993, 0.5038, 0.0006], ["Ga", 0.6709, 0.8364, 0.9964], ["Ga", 0.5029, 0.0001, 0.0068], ["Ga", 0.6666, 0.3408, 0.9989], ["Ga", 0.838, 0.672, 0.9994], ["Ga", 0.8358, 0.1686, 0.9976], ["N", 0.1672, 0.6635, 0.0131], ["N", 0.3362, 0.002, 0.0136], ["N", 0.1704, 0.1702, 0.014], ["N", 0.3357, 0.5046, 0.0139], ["N", 0.5057, 0.8353, 0.0132], ["N", 0.498, 0.3331, 0.0122], ["N", 0.6701, 0.6714, 0.0127], ["N", 0.8327, 0.0032, 0.0123], ["N", 0.6688, 0.1724, 0.0116], ["N", 0.833, 0.5026, 0.0132], ["N", 0.0032, 0.8363, 0.0138], ["N", 0.997, 0.3327, 0.0128], ["Ga", 0.1671, 0.6651, 0.0532], ["Ga", 0.3324, 0.0005, 0.0544], ["Ga", 0.1671, 0.1672, 0.0537], ["Ga", 0.3338, 0.5005, 0.0535], ["Ga", 0.5009, 0.8309, 0.0537], ["Ga", 0.4998, 0.3335, 0.0529], ["Ga", 0.6676, 0.668, 0.0528], ["Ga", 0.8323, 0.0001, 0.0527], ["Ga", 0.6694, 0.1695, 0.0535], ["Ga", 0.8336, 0.5009, 0.0532], ["Ga", 0.9994, 0.833, 0.0537], ["Ga", 0.9996, 0.3332, 0.0531], ["N", 0.0, 0.5, 0.0666], ["N", 0.1667, 0.8333, 0.0666], ["N", 0.0, 0.0, 0.0666], ["N", 0.1667, 0.3333, 0.0666], ["N", 0.3333, 0.6667, 0.0666], ["N", 0.3333, 0.1667, 0.0666], ["N", 0.5, 0.5, 0.0666], ["N", 0.6667, 0.8333, 0.0666], ["N", 0.5, 0.0, 0.0666], ["N", 0.6667, 0.3333, 0.0666], ["N", 0.8333, 0.6667, 0.0666], ["N", 0.8333, 0.1667, 0.0666], ["Ga", 0.0, 0.5, 0.1068], ["Ga", 0.1667, 0.8333, 0.1068], ["Ga", 0.0, 0.0, 0.1068], ["Ga", 0.1667, 0.3333, 0.1068], ["Ga", 0.3333, 0.6667, 0.1068], ["Ga", 0.3333, 0.1667, 0.1068], ["Ga", 0.5, 0.5, 0.1068], ["Ga", 0.6667, 0.8333, 0.1068], ["Ga", 0.5, 0.0, 0.1068], ["Ga", 0.6667, 0.3333, 0.1068], ["Ga", 0.8333, 0.6667, 0.1068], ["Ga", 0.8333, 0.1667, 0.1068], ["N", 0.1667, 0.6667, 0.12], ["N", 0.3333, 1.0, 0.12], ["N", 0.1667, 0.1667, 0.12], ["N", 0.3333, 0.5, 0.12], ["N", 0.5, 0.8333, 0.12], ["N", 0.5, 0.3333, 0.12], ["N", 0.6667, 0.6667, 0.12], ["N", 0.8333, 1.0, 0.12], ["N", 0.6667, 0.1667, 0.12], ["N", 0.8333, 0.5, 0.12], ["N", 0.0, 0.8333, 0.12], ["N", 1.0, 0.3333, 0.12], ["Ga", 0.1667, 0.6667, 0.1602], ["Ga", 0.3333, 1.0, 0.1602], ["Ga", 0.1667, 0.1667, 0.1602], ["Ga", 0.3333, 0.5, 0.1602], ["Ga", 0.5, 0.8333, 0.1602], ["Ga", 0.5, 0.3333, 0.1602], ["Ga", 0.6667, 0.6667, 0.1602], ["Ga", 0.8333, 1.0, 0.1602], ["Ga", 0.6667, 0.1667, 0.1602], ["Ga", 0.8333, 0.5, 0.1602], ["Ga", 0.0, 0.8333, 0.1602], ["Ga", 1.0, 0.3333, 0.1602], ["N", 0.0, 0.5, 0.1734], ["N", 0.1667, 0.8333, 0.1734], ["N", 0.0, 0.0, 0.1734], ["N", 0.1667, 0.3333, 0.1734], ["N", 0.3333, 0.6667, 0.1734], ["N", 0.3333, 0.1667, 0.1734], ["N", 0.5, 0.5, 0.1734], ["N", 0.6667, 0.8333, 0.1734], ["N", 0.5, 0.0, 0.1734], ["N", 0.6667, 0.3333, 0.1734], ["N", 0.8333, 0.6667, 0.1734], ["N", 0.8333, 0.1667, 0.1734], ["Ga", 0.0, 0.5, 0.2136], ["Ga", 0.1667, 0.8333, 0.2136], ["Ga", 0.0, 0.0, 0.2136], ["Ga", 0.1667, 0.3333, 0.2136], ["Ga", 0.3333, 0.6667, 0.2136], ["Ga", 0.3333, 0.1667, 0.2136], ["Ga", 0.5, 0.5, 0.2136], ["Ga", 0.6667, 0.8333, 0.2136], ["Ga", 0.5, 0.0, 0.2136], ["Ga", 0.6667, 0.3333, 0.2136], ["Ga", 0.8333, 0.6667, 0.2136], ["Ga", 0.8333, 0.1667, 0.2136], ["N", 0.1667, 0.6667, 0.2267], ["N", 0.3333, 1.0, 0.2267], ["N", 0.1667, 0.1667, 0.2267], ["N", 0.3333, 0.5, 0.2267], ["N", 0.5, 0.8333, 0.2267], ["N", 0.5, 0.3333, 0.2267], ["N", 0.6667, 0.6667, 0.2267], ["N", 0.8333, 1.0, 0.2267], ["N", 0.6667, 0.1667, 0.2267], ["N", 0.8333, 0.5, 0.2267], ["N", 0.0, 0.8333, 0.2267], ["N", 1.0, 0.3333, 0.2267], ["H", 0.3333, 1.0, 0.2477], ["H", 0.1667, 0.1667, 0.2477], ["H", 0.3333, 0.5, 0.2477], ["H", 0.5, 0.8333, 0.2477], ["H", 0.6667, 0.6667, 0.2477], ["H", 0.6667, 0.1667, 0.2477], ["H", 0.8333, 0.5, 0.2477], ["H", 0.0, 0.8333, 0.2477], ["H", 1.0, 0.3333, 0.2477], ["O", 0.0546, 0.8626, 0.9247], ["O", 0.3315, 0.8355, 0.6534], ["Ga", 0.6678, 0.4572, 0.6908], ["N", 0.8122, 0.3626, 0.781], ["O", 0.0038, 0.8498, 0.7058], ["O", 0.6862, 0.8099, 0.6139], ["Ga", 0.6695, 0.988, 0.6897], ["Ga", 0.6476, 0.6409, 0.6372], ["Ga", 0.0276, 0.0772, 0.8942], ["O", 0.5182, 0.515, 0.9626], ["O", 0.9766, 0.1591, 0.8661], ["O", 0.759, 0.5952, 0.81], ["O", 0.6484, 0.4916, 0.7564], ["Ga", 0.471, 0.1252, 0.701], ["Ga", 0.9002, 0.7467, 0.8311], ["O", 0.9765, 0.4942, 0.9615], ["Ga", 0.3409, 0.9943, 0.6349], ["Ga", 0.2422, 0.6277, 0.9339], ["O", 0.8098, 0.1724, 0.9586], ["Ga", 0.1745, 0.0403, 0.841], ["N", 0.6754, 0.4831, 0.6518], ["N", 0.4981, 0.5789, 0.859], ["Ga", 0.851, 0.4809, 0.8114], ["O", 0.759, 0.9055, 0.7077], ["N", 0.3723, 0.6906, 0.9609], ["Ga", 0.5914, 0.4797, 0.7933], ["N", 0.4829, 0.2944, 0.689], ["O", 0.1561, 0.4949, 0.8576], ["Ga", 0.1675, 0.5593, 0.6929], ["O", 0.4458, 0.8022, 0.8691], ["Ga", 0.83, 0.4781, 0.6332], ["O", 0.5613, 0.1388, 0.865], ["O", 0.485, 0.5012, 0.6151], ["Ga", 0.7258, 0.3812, 0.7494], ["Ga", 0.5593, 0.7709, 0.8429], ["O", 0.8465, 0.6894, 0.8667], ["Ga", 0.4888, 0.8165, 0.6402], ["O", 0.8303, 0.8054, 0.656], ["Ga", 0.9957, 0.3005, 0.6364], ["N", 0.6869, 0.8381, 0.9567], ["Ga", 0.244, 0.9754, 0.9402], ["N", 0.3735, 0.8721, 0.7664], ["Ga", 0.1623, 0.1873, 0.9493], ["O", 0.0043, 0.5101, 0.6155], ["Ga", 0.0472, 0.5914, 0.8539], ["O", 0.0067, 0.6553, 0.8199], ["Ga", 0.8821, 0.3363, 0.6966], ["N", 0.3401, 0.1684, 0.6215], ["O", 0.7398, 0.8796, 0.8514], ["Ga", 0.1446, 0.8374, 0.6854], ["Ga", 0.5687, 0.5832, 0.7374], ["O", 0.9918, 0.9694, 0.6149], ["O", 0.6811, 0.6189, 0.7053], ["N", 0.3073, 0.0329, 0.8185], ["O", 0.1636, 0.9737, 0.6569], ["O", 0.3813, 0.4571, 0.7262], ["Ga", 0.73, 0.0024, 0.9351], ["O", 0.6771, 0.3645, 0.9599], ["Ga", 0.6405, 0.0893, 0.7376], ["Ga", 0.2765, 0.325, 0.7548], ["Ga", 0.1721, 0.1485, 0.6426], ["O", 0.6908, 0.3079, 0.6142], ["Ga", 0.6686, 0.6095, 0.8799], ["O", 0.3532, 0.5872, 0.9117], ["O", 0.0926, 0.975, 0.8741], ["N", 0.9909, 0.9464, 0.8202], ["Ga", 0.4629, 0.3889, 0.8521], ["O", 0.8114, 0.3618, 0.908], ["Ga", 0.8861, 0.0272, 0.837], ["Ga", 0.4997, 0.1435, 0.8283], ["Ga", 0.874, 0.8573, 0.9436], ["O", 0.2712, 0.2465, 0.8449], ["Ga", 0.1154, 0.9962, 0.7305], ["Ga", 0.8241, 0.7942, 0.6943], ["Ga", 0.0466, 0.0167, 0.784], ["O", 0.1684, 0.8297, 0.6131], ["O", 0.9478, 0.9727, 0.7512], ["N", 0.5145, 0.3244, 0.8185], ["Ga", 0.833, 0.9701, 0.6366], ["O", 0.8678, 0.9754, 0.9156], ["O", 0.0375, 0.6947, 0.6584], ["Ga", 0.173, 0.6731, 0.6347], ["O", 0.2037, 0.7239, 0.7069], ["Ga", 0.6771, 0.5277, 0.9465], ["Ga", 0.3426, 0.5965, 0.8744], ["Ga", 0.4836, 0.9699, 0.8882], ["Ga", 0.3317, 0.3186, 0.6981], ["Ga", 0.3239, 0.2667, 0.8065], ["O", 0.6137, 0.7425, 0.7542], ["N", 0.7092, 0.029, 0.7662], ["O", 0.0101, 0.0155, 0.9641], ["O", 0.7787, 0.1595, 0.7086], ["Ga", 0.2742, 0.9284, 0.7871], ["O", 0.3006, 0.1349, 0.9613], ["Ga", 0.5334, 0.9026, 0.7865], ["N", 0.873, 0.4063, 0.8487], ["O", 0.1647, 0.3566, 0.6158], ["O", 0.6126, 0.0281, 0.9148], ["N", 0.8525, 0.6809, 0.9592], ["Ga", 0.7758, 0.1843, 0.7928], ["O", 0.8538, 0.6562, 0.6138], ["O", 0.1825, 0.183, 0.9134], ["Ga", 0.3451, 0.8627, 0.7291], ["O", 0.4952, 0.6576, 0.655], ["O", 0.3354, 0.6711, 0.6145], ["Ga", 0.6629, 0.133, 0.633], ["O", 0.1437, 0.937, 0.7652], ["O", 0.7974, 0.4333, 0.7118], ["O", 0.8389, 0.1648, 0.6135], ["N", 0.5128, 0.9731, 0.7092], ["O", 0.4992, 0.9917, 0.6124], ["O", 0.2061, 0.1907, 0.7235], ["O", 0.5953, 0.0773, 0.8083], ["O", 0.1695, 0.3374, 0.964], ["O", 0.1649, 0.7656, 0.8639], ["Ga", 0.3321, 0.4983, 0.638], ["O", 0.0572, 0.403, 0.7099], ["Ga", 0.8203, 0.3359, 0.9438], ["Ga", 0.0005, 0.8162, 0.6339], ["O", 0.6044, 0.411, 0.8766], ["O", 0.3212, 0.956, 0.9074], ["Ga", 0.0164, 0.6798, 0.946], ["O", 0.5066, 0.7643, 0.8084], ["N", 0.1732, 0.2072, 0.7831], ["O", 0.8725, 0.3409, 0.6575], ["O", 0.6455, 0.6217, 0.9174], ["O", 0.276, 0.9832, 0.7113], ["O", 0.1108, 0.6529, 0.9174], ["Ga", 0.7634, 0.9124, 0.7471], ["Ga", 0.1333, 0.8456, 0.892], ["N", 0.6708, 0.9779, 0.6518], ["O", 0.282, 0.3319, 0.662], ["O", 0.1893, 0.5328, 0.6569], ["O", 0.1824, 0.8237, 0.9647], ["Ga", 0.7146, 0.3243, 0.876], ["O", 0.5202, 0.1332, 0.6564], ["O", 0.4142, 0.4421, 0.7826], ["Ga", 0.987, 0.316, 0.8495], ["Ga", 0.5126, 0.6641, 0.9425], ["Ga", 0.5031, 0.2958, 0.6465], ["O", 0.9992, 0.1403, 0.6516], ["O", 0.9036, 0.186, 0.8183], ["O", 0.5723, 0.2096, 0.7384]]}, "structure_after_r2scan": {"lattice_angstrom": [[9.567, 5.524, 0.0], [-9.567, 5.524, 0.0], [0.0, 0.0, 48.639]], "sites_fractional": [["Ga", 0.0013, 0.5022, 0.5771], ["Ga", 0.1681, 0.8342, 0.5752], ["Ga", 1.0, 0.9967, 0.5769], ["Ga", 0.1662, 0.3367, 0.5775], ["Ga", 0.3355, 0.6671, 0.5764], ["Ga", 0.3358, 0.1703, 0.5813], ["Ga", 0.4985, 0.4988, 0.5775], ["Ga", 0.669, 0.8288, 0.5766], ["Ga", 0.4995, 0.9977, 0.5746], ["Ga", 0.6686, 0.3285, 0.5764], ["Ga", 0.8358, 0.6651, 0.576], ["Ga", 0.8342, 0.1663, 0.5754], ["N", 0.1684, 0.6666, 0.5634], ["N", 0.3338, 0.0044, 0.5639], ["N", 0.1681, 0.1683, 0.5657], ["N", 0.3331, 0.4992, 0.5636], ["N", 0.5029, 0.8312, 0.5633], ["N", 0.5011, 0.3319, 0.5651], ["N", 0.6673, 0.6621, 0.5635], ["N", 0.8346, 0.9986, 0.5637], ["N", 0.6673, 0.1636, 0.5625], ["N", 0.8337, 0.4974, 0.5634], ["N", 0.0006, 0.8325, 0.5628], ["N", 0.0005, 0.3352, 0.5637], ["Ga", 0.1668, 0.6664, 0.5234], ["Ga", 0.3333, 0.0017, 0.5238], ["Ga", 0.1676, 0.1671, 0.5246], ["Ga", 0.3333, 0.4998, 0.5236], ["Ga", 0.5005, 0.8328, 0.5233], ["Ga", 0.4996, 0.3327, 0.5244], ["Ga", 0.6665, 0.6656, 0.5236], ["Ga", 0.8335, 0.9996, 0.5235], ["Ga", 0.667, 0.1666, 0.5229], ["Ga", 0.8334, 0.4996, 0.5235], ["Ga", 0.9998, 0.8333, 0.5231], ["Ga", 0.0006, 0.3341, 0.5236], ["N", 0.0, 0.5, 0.5103], ["N", 0.1667, 0.8333, 0.5103], ["N", 0.0, 0.0, 0.5103], ["N", 0.1667, 0.3333, 0.5103], ["N", 0.3333, 0.6667, 0.5103], ["N", 0.3333, 0.1667, 0.5103], ["N", 0.5, 0.5, 0.5103], ["N", 0.6667, 0.8333, 0.5103], ["N", 0.5, 0.0, 0.5103], ["N", 0.6667, 0.3333, 0.5103], ["N", 0.8333, 0.6667, 0.5103], ["N", 0.8333, 0.1667, 0.5103], ["Ga", 0.0, 0.5, 0.4701], ["Ga", 0.1667, 0.8333, 0.4701], ["Ga", 0.0, 0.0, 0.4701], ["Ga", 0.1667, 0.3333, 0.4701], ["Ga", 0.3333, 0.6667, 0.4701], ["Ga", 0.3333, 0.1667, 0.4701], ["Ga", 0.5, 0.5, 0.4701], ["Ga", 0.6667, 0.8333, 0.4701], ["Ga", 0.5, 0.0, 0.4701], ["Ga", 0.6667, 0.3333, 0.4701], ["Ga", 0.8333, 0.6667, 0.4701], ["Ga", 0.8333, 0.1667, 0.4701], ["N", 0.1667, 0.6667, 0.4569], ["N", 0.3333, 1.0, 0.4569], ["N", 0.1667, 0.1667, 0.4569], ["N", 0.3333, 0.5, 0.4569], ["N", 0.5, 0.8333, 0.4569], ["N", 0.5, 0.3333, 0.4569], ["N", 0.6667, 0.6667, 0.4569], ["N", 0.8333, 1.0, 0.4569], ["N", 0.6667, 0.1667, 0.4569], ["N", 0.8333, 0.5, 0.4569], ["N", 0.0, 0.8333, 0.4569], ["N", 1.0, 0.3333, 0.4569], ["Ga", 0.1667, 0.6667, 0.4167], ["Ga", 0.3333, 1.0, 0.4167], ["Ga", 0.1667, 0.1667, 0.4167], ["Ga", 0.3333, 0.5, 0.4167], ["Ga", 0.5, 0.8333, 0.4167], ["Ga", 0.5, 0.3333, 0.4167], ["Ga", 0.6667, 0.6667, 0.4167], ["Ga", 0.8333, 1.0, 0.4167], ["Ga", 0.6667, 0.1667, 0.4167], ["Ga", 0.8333, 0.5, 0.4167], ["Ga", 0.0, 0.8333, 0.4167], ["Ga", 1.0, 0.3333, 0.4167], ["N", 0.0, 0.5, 0.4035], ["N", 0.1667, 0.8333, 0.4035], ["N", 0.0, 0.0, 0.4035], ["N", 0.1667, 0.3333, 0.4035], ["N", 0.3333, 0.6667, 0.4035], ["N", 0.3333, 0.1667, 0.4035], ["N", 0.5, 0.5, 0.4035], ["N", 0.6667, 0.8333, 0.4035], ["N", 0.5, 0.0, 0.4035], ["N", 0.6667, 0.3333, 0.4035], ["N", 0.8333, 0.6667, 0.4035], ["N", 0.8333, 0.1667, 0.4035], ["Ga", 0.0, 0.5, 0.3633], ["Ga", 0.1667, 0.8333, 0.3633], ["Ga", 0.0, 0.0, 0.3633], ["Ga", 0.1667, 0.3333, 0.3633], ["Ga", 0.3333, 0.6667, 0.3633], ["Ga", 0.3333, 0.1667, 0.3633], ["Ga", 0.5, 0.5, 0.3633], ["Ga", 0.6667, 0.8333, 0.3633], ["Ga", 0.5, 0.0, 0.3633], ["Ga", 0.6667, 0.3333, 0.3633], ["Ga", 0.8333, 0.6667, 0.3633], ["Ga", 0.8333, 0.1667, 0.3633], ["N", 0.1667, 0.6667, 0.3501], ["N", 0.3333, 1.0, 0.3501], ["N", 0.1667, 0.1667, 0.3501], ["N", 0.3333, 0.5, 0.3501], ["N", 0.5, 0.8333, 0.3501], ["N", 0.5, 0.3333, 0.3501], ["N", 0.6667, 0.6667, 0.3501], ["N", 0.8333, 1.0, 0.3501], ["N", 0.6667, 0.1667, 0.3501], ["N", 0.8333, 0.5, 0.3501], ["N", 0.0, 0.8333, 0.3501], ["N", 1.0, 0.3333, 0.3501], ["H", 0.3333, 1.0, 0.3291], ["H", 0.1667, 0.1667, 0.3291], ["H", 0.3333, 0.5, 0.3291], ["H", 0.5, 0.8333, 0.3291], ["H", 0.6667, 0.6667, 0.3291], ["H", 0.6667, 0.1667, 0.3291], ["H", 0.8333, 0.5, 0.3291], ["H", 0.0, 0.8333, 0.3291], ["H", 1.0, 0.3333, 0.3291], ["Ga", 0.9948, 0.4968, 0.9999], ["Ga", 0.1663, 0.8304, 0.002], ["Ga", 0.0003, 0.003, 0.0016], ["Ga", 0.1672, 0.3379, 0.0009], ["Ga", 0.3336, 0.6673, 0.9981], ["Ga", 0.3286, 0.1642, 0.9993], ["Ga", 0.497, 0.5027, 0.0005], ["Ga", 0.6681, 0.8351, 0.9964], ["Ga", 0.501, 0.9994, 0.0063], ["Ga", 0.664, 0.34, 0.9991], ["Ga", 0.8351, 0.6702, 0.999], ["Ga", 0.8332, 0.1675, 0.9974], ["N", 0.1646, 0.6621, 0.0132], ["N", 0.3339, 0.0008, 0.0134], ["N", 0.1678, 0.1686, 0.014], ["N", 0.3336, 0.5031, 0.014], ["N", 0.5034, 0.8345, 0.0132], ["N", 0.4951, 0.3316, 0.0123], ["N", 0.6683, 0.6704, 0.0127], ["N", 0.8305, 0.0024, 0.0124], ["N", 0.667, 0.1719, 0.0118], ["N", 0.8305, 0.502, 0.0134], ["N", 0.0009, 0.8351, 0.0137], ["N", 0.9949, 0.3312, 0.0129], ["Ga", 0.1666, 0.6649, 0.0531], ["Ga", 0.3323, 0.0005, 0.0541], ["Ga", 0.1669, 0.1673, 0.0535], ["Ga", 0.3335, 0.5005, 0.0534], ["Ga", 0.5008, 0.8311, 0.0535], ["Ga", 0.4993, 0.3334, 0.0528], ["Ga", 0.6675, 0.6678, 0.0526], ["Ga", 0.8319, 0.0, 0.0526], ["Ga", 0.6691, 0.1695, 0.0533], ["Ga", 0.8334, 0.5011, 0.0531], ["Ga", 0.9991, 0.8329, 0.0535], ["Ga", 0.9992, 0.3329, 0.053], ["N", 0.0, 0.5, 0.0666], ["N", 0.1667, 0.8333, 0.0666], ["N", 0.0, 0.0, 0.0666], ["N", 0.1667, 0.3333, 0.0666], ["N", 0.3333, 0.6667, 0.0666], ["N", 0.3333, 0.1667, 0.0666], ["N", 0.5, 0.5, 0.0666], ["N", 0.6667, 0.8333, 0.0666], ["N", 0.5, 0.0, 0.0666], ["N", 0.6667, 0.3333, 0.0666], ["N", 0.8333, 0.6667, 0.0666], ["N", 0.8333, 0.1667, 0.0666], ["Ga", 0.0, 0.5, 0.1068], ["Ga", 0.1667, 0.8333, 0.1068], ["Ga", 0.0, 0.0, 0.1068], ["Ga", 0.1667, 0.3333, 0.1068], ["Ga", 0.3333, 0.6667, 0.1068], ["Ga", 0.3333, 0.1667, 0.1068], ["Ga", 0.5, 0.5, 0.1068], ["Ga", 0.6667, 0.8333, 0.1068], ["Ga", 0.5, 0.0, 0.1068], ["Ga", 0.6667, 0.3333, 0.1068], ["Ga", 0.8333, 0.6667, 0.1068], ["Ga", 0.8333, 0.1667, 0.1068], ["N", 0.1667, 0.6667, 0.12], ["N", 0.3333, 1.0, 0.12], ["N", 0.1667, 0.1667, 0.12], ["N", 0.3333, 0.5, 0.12], ["N", 0.5, 0.8333, 0.12], ["N", 0.5, 0.3333, 0.12], ["N", 0.6667, 0.6667, 0.12], ["N", 0.8333, 1.0, 0.12], ["N", 0.6667, 0.1667, 0.12], ["N", 0.8333, 0.5, 0.12], ["N", 0.0, 0.8333, 0.12], ["N", 1.0, 0.3333, 0.12], ["Ga", 0.1667, 0.6667, 0.1602], ["Ga", 0.3333, 1.0, 0.1602], ["Ga", 0.1667, 0.1667, 0.1602], ["Ga", 0.3333, 0.5, 0.1602], ["Ga", 0.5, 0.8333, 0.1602], ["Ga", 0.5, 0.3333, 0.1602], ["Ga", 0.6667, 0.6667, 0.1602], ["Ga", 0.8333, 1.0, 0.1602], ["Ga", 0.6667, 0.1667, 0.1602], ["Ga", 0.8333, 0.5, 0.1602], ["Ga", 0.0, 0.8333, 0.1602], ["Ga", 1.0, 0.3333, 0.1602], ["N", 0.0, 0.5, 0.1734], ["N", 0.1667, 0.8333, 0.1734], ["N", 0.0, 0.0, 0.1734], ["N", 0.1667, 0.3333, 0.1734], ["N", 0.3333, 0.6667, 0.1734], ["N", 0.3333, 0.1667, 0.1734], ["N", 0.5, 0.5, 0.1734], ["N", 0.6667, 0.8333, 0.1734], ["N", 0.5, 0.0, 0.1734], ["N", 0.6667, 0.3333, 0.1734], ["N", 0.8333, 0.6667, 0.1734], ["N", 0.8333, 0.1667, 0.1734], ["Ga", 0.0, 0.5, 0.2136], ["Ga", 0.1667, 0.8333, 0.2136], ["Ga", 0.0, 0.0, 0.2136], ["Ga", 0.1667, 0.3333, 0.2136], ["Ga", 0.3333, 0.6667, 0.2136], ["Ga", 0.3333, 0.1667, 0.2136], ["Ga", 0.5, 0.5, 0.2136], ["Ga", 0.6667, 0.8333, 0.2136], ["Ga", 0.5, 0.0, 0.2136], ["Ga", 0.6667, 0.3333, 0.2136], ["Ga", 0.8333, 0.6667, 0.2136], ["Ga", 0.8333, 0.1667, 0.2136], ["N", 0.1667, 0.6667, 0.2267], ["N", 0.3333, 1.0, 0.2267], ["N", 0.1667, 0.1667, 0.2267], ["N", 0.3333, 0.5, 0.2267], ["N", 0.5, 0.8333, 0.2267], ["N", 0.5, 0.3333, 0.2267], ["N", 0.6667, 0.6667, 0.2267], ["N", 0.8333, 1.0, 0.2267], ["N", 0.6667, 0.1667, 0.2267], ["N", 0.8333, 0.5, 0.2267], ["N", 0.0, 0.8333, 0.2267], ["N", 1.0, 0.3333, 0.2267], ["H", 0.3333, 1.0, 0.2477], ["H", 0.1667, 0.1667, 0.2477], ["H", 0.3333, 0.5, 0.2477], ["H", 0.5, 0.8333, 0.2477], ["H", 0.6667, 0.6667, 0.2477], ["H", 0.6667, 0.1667, 0.2477], ["H", 0.8333, 0.5, 0.2477], ["H", 0.0, 0.8333, 0.2477], ["H", 1.0, 0.3333, 0.2477], ["O", 0.048, 0.8601, 0.9244], ["O", 0.3325, 0.8392, 0.6531], ["Ga", 0.6619, 0.4614, 0.6909], ["N", 0.8009, 0.3671, 0.7813], ["O", 0.995, 0.8533, 0.7061], ["O", 0.6806, 0.8133, 0.6142], ["Ga", 0.6612, 0.9929, 0.69], ["Ga", 0.6446, 0.6435, 0.6376], ["Ga", 0.0153, 0.0823, 0.8937], ["O", 0.5152, 0.5137, 0.9629], ["O", 0.9612, 0.1625, 0.8663], ["O", 0.7448, 0.5968, 0.81], ["O", 0.6349, 0.4921, 0.7561], ["Ga", 0.4628, 0.1303, 0.7024], ["Ga", 0.8865, 0.7509, 0.8307], ["O", 0.9679, 0.4879, 0.962], ["Ga", 0.3421, 0.999, 0.6351], ["Ga", 0.2344, 0.6169, 0.9344], ["O", 0.8027, 0.1699, 0.9588], ["Ga", 0.1605, 0.0476, 0.8398], ["N", 0.6725, 0.4859, 0.6519], ["N", 0.4861, 0.5814, 0.8589], ["Ga", 0.8385, 0.4853, 0.8116], ["O", 0.748, 0.9077, 0.7078], ["N", 0.3666, 0.6854, 0.9611], ["Ga", 0.5784, 0.4804, 0.7931], ["N", 0.4769, 0.2985, 0.6892], ["O", 0.1427, 0.4966, 0.8577], ["Ga", 0.1645, 0.5655, 0.6933], ["O", 0.4333, 0.803, 0.8697], ["Ga", 0.8278, 0.4818, 0.6333], ["O", 0.5503, 0.1408, 0.8653], ["O", 0.4828, 0.5051, 0.6152], ["Ga", 0.7173, 0.386, 0.7495], ["Ga", 0.5469, 0.7733, 0.8431], ["O", 0.8334, 0.6955, 0.8663], ["Ga", 0.4897, 0.8202, 0.6401], ["O", 0.8266, 0.8095, 0.6562], ["Ga", 0.993, 0.3025, 0.6365], ["N", 0.6816, 0.8365, 0.9569], ["Ga", 0.2362, 0.9701, 0.9402], ["N", 0.361, 0.8753, 0.7669], ["Ga", 0.1547, 0.1841, 0.9489], ["O", 0.0039, 0.5153, 0.6158], ["Ga", 0.0342, 0.5934, 0.8542], ["O", 0.9942, 0.6604, 0.8205], ["Ga", 0.8765, 0.3407, 0.6968], ["N", 0.3365, 0.1704, 0.6217], ["O", 0.7252, 0.8876, 0.8524], ["Ga", 0.1366, 0.8425, 0.6861], ["Ga", 0.5598, 0.5873, 0.7371], ["O", 0.9887, 0.9715, 0.6151], ["O", 0.6738, 0.6225, 0.7052], ["N", 0.2916, 0.0236, 0.8204], ["O", 0.1604, 0.9772, 0.6573], ["O", 0.3721, 0.4623, 0.7257], ["Ga", 0.7208, 0.9988, 0.9351], ["O", 0.6708, 0.3627, 0.9605], ["Ga", 0.6335, 0.0943, 0.738], ["Ga", 0.2637, 0.3301, 0.7544], ["Ga", 0.1698, 0.1507, 0.6427], ["O", 0.6938, 0.3127, 0.6139], ["Ga", 0.6558, 0.6113, 0.8796], ["O", 0.3475, 0.5835, 0.9116], ["O", 0.0827, 0.9829, 0.8735], ["N", 0.9758, 0.9511, 0.8199], ["Ga", 0.4502, 0.3916, 0.852], ["O", 0.7948, 0.3625, 0.9085], ["Ga", 0.8713, 0.0307, 0.8368], ["Ga", 0.4831, 0.1437, 0.8285], ["Ga", 0.8669, 0.8545, 0.9432], ["O", 0.2558, 0.2521, 0.8446], ["Ga", 0.1057, 0.0011, 0.731], ["Ga", 0.816, 0.7989, 0.6946], ["Ga", 0.0348, 0.0236, 0.7838], ["O", 0.1671, 0.8335, 0.6133], ["O", 0.938, 0.9786, 0.7508], ["N", 0.4964, 0.3245, 0.8183], ["Ga", 0.8297, 0.9739, 0.637], ["O", 0.8596, 0.9755, 0.9158], ["O", 0.035, 0.6994, 0.6586], ["Ga", 0.1723, 0.6781, 0.635], ["O", 0.1981, 0.7298, 0.7069], ["Ga", 0.6719, 0.5257, 0.9459], ["Ga", 0.3296, 0.5981, 0.8745], ["Ga", 0.4741, 0.9719, 0.8882], ["Ga", 0.3253, 0.3228, 0.6981], ["Ga", 0.3089, 0.2815, 0.8064], ["O", 0.6055, 0.745, 0.7544], ["N", 0.6987, 0.032, 0.7667], ["O", 0.0037, 0.0129, 0.964], ["O", 0.7718, 0.1643, 0.7089], ["Ga", 0.2618, 0.9311, 0.7878], ["O", 0.2922, 0.1305, 0.9612], ["Ga", 0.5214, 0.9078, 0.7869], ["N", 0.8603, 0.4098, 0.8489], ["O", 0.162, 0.3613, 0.6158], ["O", 0.5966, 0.0213, 0.9162], ["N", 0.8479, 0.6784, 0.959], ["Ga", 0.7631, 0.1886, 0.7929], ["O", 0.852, 0.6596, 0.614], ["O", 0.1701, 0.1885, 0.9129], ["Ga", 0.3369, 0.8687, 0.7296], ["O", 0.4927, 0.6602, 0.6554], ["O", 0.3338, 0.6731, 0.6146], ["Ga", 0.6616, 0.1377, 0.6332], ["O", 0.1341, 0.9445, 0.7658], ["O", 0.7905, 0.4365, 0.7119], ["O", 0.838, 0.1663, 0.6137], ["N", 0.5053, 0.9783, 0.7097], ["O", 0.4991, 0.9974, 0.6123], ["O", 0.1989, 0.1956, 0.7234], ["O", 0.5826, 0.0819, 0.8084], ["O", 0.1655, 0.3352, 0.9641], ["O", 0.1538, 0.7627, 0.8656], ["Ga", 0.3289, 0.5028, 0.638], ["O", 0.0516, 0.41, 0.7102], ["Ga", 0.812, 0.3332, 0.9437], ["Ga", 0.9984, 0.8199, 0.6341], ["O", 0.5914, 0.4127, 0.8765], ["O", 0.3129, 0.9618, 0.9069], ["Ga", 0.0104, 0.6757, 0.9452], ["O", 0.4953, 0.7685, 0.8086], ["N", 0.1591, 0.215, 0.7829], ["O", 0.8692, 0.3427, 0.6576], ["O", 0.6395, 0.6231, 0.9176], ["O", 0.2675, 0.9886, 0.7122], ["O", 0.1034, 0.6405, 0.9182], ["Ga", 0.7527, 0.9161, 0.7473], ["Ga", 0.1275, 0.8596, 0.8906], ["N", 0.6686, 0.9829, 0.6521], ["O", 0.2791, 0.3358, 0.6617], ["O", 0.1876, 0.5382, 0.6574], ["O", 0.1754, 0.8196, 0.9646], ["Ga", 0.702, 0.3265, 0.8759], ["O", 0.5188, 0.1392, 0.6561], ["O", 0.4023, 0.4491, 0.7823], ["Ga", 0.9737, 0.3192, 0.8494], ["Ga", 0.5069, 0.6611, 0.9422], ["Ga", 0.4979, 0.2991, 0.6471], ["O", 0.9977, 0.1436, 0.6518], ["O", 0.8911, 0.1906, 0.8183], ["O", 0.5636, 0.2136, 0.7386]]}, "definitions": "The barrier for holes is the channel's valence edge less the insulator's, and that for electrons is the insulator's conduction edge less the channel's. By our own rule, the glass's valence edge passes over one filled level for every 20 anions, which in oxides usually puts it 0.2 to 0.7 eV under the highest, and with nitrogen can put it further. Its conduction edge passes over up to as many empty levels that are spread over fewer than ten atoms.", "run_times": ["r²SCAN and HSE06 on the channel's crystal (4 atoms): 11 s on 16 vCPUs (Intel Xeon).", "melt, quench and vibrations of the glass with PET-MAD, 6 runs (130 atoms): 6,587 to 6,992 s each on 4 vCPUs (AMD EPYC).", "r²SCAN relaxation of the glass in the DFT code, 6 runs (130 atoms): 190 to 612 s each on 16 vCPUs (AMD EPYC, Intel Xeon).", "levels of the glass in the DFT code, once with HSE06 and twice with dielectric-dependent PBE0, 6 runs (130 atoms): 542 to 1,882 s each on 16 vCPUs (AMD EPYC, Intel Xeon).", "melt and quench of the insulator on the channel with PET-MAD, 10 runs (311 atoms): 1,259 to 1,841 s each on 16 vCPUs (AMD EPYC).", "r²SCAN relaxation of the stack in the DFT code, 10 runs (401 atoms): 357 to 1,162 s each on 16 vCPUs (Intel Xeon)."]}